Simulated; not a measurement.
{"formula": "LiCo(PO4)F", "space_group": "P-1", "property": "magnetic ground state among collinear orders", "method": {"name": "r²SCAN+U (U = 2.3 eV on Co)", "program": "dft", "known_error": "On oxides and halides with a U in our tests, it told rightly whether a magnet has a net moment or is an antiferromagnet in 158 of 184, missed measured ordered moments by 0.3 μB on average, and gave an order to 10 of 11 that really have none. Its competing phases and elements may have used any of our builds. Put on one zero, their energies agreed within 0.13 meV per atom in nine of ten, but about one magnetic run in fifty ended in another state."}, "notes": ["The moments are spins alone, and a site's is that within a sphere whose radius is about 0.4 of its atom's shortest bond.", "A label such as Co1 counts that element's sites, in the structure's order.", "In our tests on oxides, the gap in r²SCAN with a U missed measured ones by 0.5 eV on average, and was about as often too wide as too narrow."], "caution": "Some of these results are doubtful; see the notes after them.", "structure": {"cell": {"a": 5.099, "b": 5.276, "c": 7.27, "alpha": 110.36, "beta": 105.13, "gamma": 98.62}, "sites": [["Li", "2i", 0.0709, 0.4315, 0.8083], ["Co", "1a", 0, 0, 0], ["Co", "1h", 0.5, 0.5, 0.5], ["P", "2i", 0.4471, 0.1242, 0.7668], ["O", "2i", 0.2324, 0.767, 0.1131], ["O", "2i", 0.2921, 0.1522, 0.9271], ["O", "2i", 0.341, 0.3128, 0.6614], ["O", "2i", 0.3693, 0.8187, 0.6115], ["F", "2i", 0.132, 0.3312, 0.2688]], "relaxed_in": "r²SCAN+U (U = 2.3 eV on Co)", "starting_structure": "a calculated one from the Materials Project"}, "values": {"magnetic_order": "antiferromagnetic", "kind_of_order_is_decided_in_this_method": false, "net_moment_μB_per_formula_unit": 0.0, "site_moments_μB": {"Co1": [3.03, -3.03], "Co2": [3.07, -3.07], "O1": [0.05, -0.05], "O2": [0.14, -0.14], "O3": [0.05, -0.05], "O4": [0.13, -0.13]}, "list_of_orders": [{"order": "the ground state's order (spins opposed in all of the Co1–Co2 pairs at 3.62 Å, all of the Co1–Co1 pairs at 5.10 Å and all at 5.28 Å)", "energy_meV_per_magnetic_atom": -37}, {"order": "spins opposed in all of the Co1–Co2 pairs at 3.62 Å, none of the Co1–Co1 pairs at 5.10 Å and none at 5.28 Å", "energy_meV_per_magnetic_atom": -34}, {"order": "spins opposed in all of the Co1–Co2 pairs at 3.62 Å, none of the Co1–Co1 pairs at 5.10 Å and all at 5.28 Å", "energy_meV_per_magnetic_atom": -29}, {"order": "parallel spins", "energy_meV_per_magnetic_atom": 0}]}, "ground_state": {"method": "r²SCAN+U", "program": "dft", "energy_above_hull_meV_per_atom": 18}, "notes_on_the_results": {"notes": ["By their coarse meshes of k-points, the list's energies can be several meV off.", "Spins are opposed in all of the Co1–Co2 pairs at 3.63 Å and in all of the Co1–Co1 pairs at 5.10 Å. The spins form alternating (110) layers, 3.0 Å apart.", "This is the lowest state found from 13 collinear starts. The list's distances and energies, per Co, are from rougher runs with fewer k-points, on the structure relaxed from parallel spins. With the two compared states relaxed and with the full k-points, this state lies 38 meV per Co below parallel spins. The list leaves out further states, from −23 up.", "The electrons with a U may settle in several states, and this is the lowest that a search found in this cell."]}}